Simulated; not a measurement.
{"formula": "Fe2Cr(PO4)3", "space_group": "R-3c", "property": "dielectric response", "method": {"name": "r²SCAN+U (U = 2.5 eV on Fe and 1 eV on Cr) finite displacements for the vibrations and the Born charges, by forces and Berry phases, and HSE06 perturbation theory for the electronic permittivity, at 0 K, in its magnetic order", "program": "dft", "known_error": "In our tests of this method on magnetic insulators in which HSE06 gave a value, most of them with a U, the electronic permittivity was typically 5% from the measured one (12 crystals, whose mean errors reached 10%), and the static one typically 7% (15, many measured at room temperature, whose mean errors reached 21%)."}, "notes": ["Perturbation theory here doesn't take r²SCAN with spin, so the electronic permittivity is HSE06's, on the same structure.", "The indices and the reflectance, at normal incidence, hold well below the gap and above the vibrations, and the polarisability is by Clausius and Mossotti's relation. A single permittivity is a mean over directions, and the single index and the reflectance follow from the mean electronic permittivity. The principal indices are listed lowest first, and the birefringence is their spread.", "Tensors have x along a and y in the plane of a and b, and a Born tensor is that of the atom at its site's listed position, with a row for each direction of the field. An element's sites are numbered in the structure's order.", "The listed frequencies are harmonic, at Γ and transverse, with each degenerate set given once. Stability away from Γ wasn't calculated.", "The remaining notes are on the crystal's structure and ground state.", "In our tests on oxides, the gap in r²SCAN with a U missed measured ones by 0.5 eV on average, and was about as often too wide as too narrow.", "r²SCAN+U can choose the wrong magnetic order, or give one to a crystal that really has none."], "structure": {"cell": {"a": 8.548, "c": 20.001}, "sites": [["Fe", "12c", 0, 0, 0.1464], ["Cr", "6b", 0, 0, 0], ["P", "18e", 0.2999, 0, 0.25], ["O", "36f", 0.0076, 0.1748, 0.9289], ["O", "36f", 0.0128, 0.2067, 0.3122]], "relaxed_in": "r²SCAN+U (U = 2.5 eV on Fe and 1 eV on Cr)", "starting_structure": "a calculated one from the Materials Project"}, "values": {"static_permittivity": 9.35, "electronic_permittivity": 3.45, "ionic_permittivity": 5.9, "refractive_index": 1.86, "principal_refractive_indices": [1.852, 1.852, 1.866], "birefringence": 0.013, "reflectance_below_the_gap": 0.09, "electronic_polarisability_Å3_per_formula_unit": 22.6, "static_permittivity_tensor": [[9.57, 0, 0], [0, 9.57, 0], [0, 0, 8.9]], "electronic_permittivity_tensor": [[3.43, 0, 0], [0, 3.43, 0], [0, 0, 3.48]], "born_charges_e": [{"site": "Fe", "mean": 3.84, "tensor": [[3.82, 0.13, 0], [-0.13, 3.82, 0], [0, 0, 3.88]]}, {"site": "Cr", "mean": 3.61, "tensor": [[3.23, 0.19, 0], [-0.19, 3.23, 0], [0, 0, 4.39]]}, {"site": "P", "mean": 4.44, "tensor": [[5.04, 0, 0], [0, 4.6, 0.35], [0, 0.13, 3.68]]}, {"site": "O1", "mean": -2.14, "tensor": [[-1.42, 0.9, -0.22], [1.01, -3.21, 0.34], [-0.13, 0.29, -1.78]]}, {"site": "O2", "mean": -1.97, "tensor": [[-1.52, 0.74, -0.63], [0.65, -2.29, 1.05], [-0.59, 0.98, -2.09]]}], "infrared_active_frequencies_cm-1": [88, 143, 153, 185, 198, 204, 211, 226, 256, 306, 313, 346, 349, 370, 381, 466, 539, 546, 548, 632, 654, 894, 936, 957, 1088, 1106, 1196], "permittivity_that_each_adds": [0.02, 0.04, 0.24, 0.25, 0.69, 0.01, 0.02, 0.0, 0.28, 0.55, 0.02, 0.59, 0.72, 0.71, 0.45, 0.01, 0.01, 0.01, 0.0, 0.15, 0.0, 0.46, 0.26, 0.0, 0.22, 0.0, 0.17], "other_optical_frequencies_cm-1": [84, 111, 114, 155, 176, 180, 199, 200, 226, 232, 271, 277, 282, 288, 288, 296, 344, 361, 369, 406, 430, 453, 453, 464, 492, 497, 532, 544, 547, 553, 554, 645, 671, 913, 957, 1001, 1022, 1068, 1083, 1109, 1113, 1175, 1211], "highest_polar_longitudinal_frequency_cm-1": 1291}, "ground_state": {"method": "r²SCAN+U", "program": "dft", "energy_above_hull_meV_per_atom": 42, "magnetic_order": "antiferromagnetic"}, "notes_on_the_results": {"notes": ["Of the 5.90 that the ions add to the mean permittivity, 0.72 comes from the vibration at 349 cm⁻¹ (kinetic energy 58% O and 32% Fe), 0.71 from that at 370 cm⁻¹ (59% O, 20% Cr and 14% Fe) and 0.69 from that at 198 cm⁻¹ (65% O and 22% Fe). The lowest vibration that adds 0.1 or more is at 153 cm⁻¹ (45% Fe, 37% O and 14% P), and adds 0.24. The polar vibrations' mean frequency, weighted by what each adds and taken over inverse squares, is 295 cm⁻¹. That leaves out those under 153 cm⁻¹, which together add only 0.06.", "The lowest optical vibration's kinetic energy is 82% O and 10% Fe, and the highest one's 63% O and 37% P.", "The structure's symmetry forbids piezoelectricity.", "For comparison, the crystal was relaxed again and calculated wholly in PBEsol, with a U of 2.8 eV on Cr and 3.5 eV on Fe. Its volume there is 0.2% larger. Its gap on the k-mesh is then 2.14 eV. That gives a mean electronic permittivity of 4.31 and a static one of 10.7, with the lowest vibration at 82 cm⁻¹. That relaxation, and any run in PBEsol with phonons or Berry phases, count in this record's times, but not in its values."]}, "run_times": {"this_property": ["r²SCAN+U finite-difference Γ-point phonons with their ground state (36 atoms, 50 k-points, spin-polarised): 27 min on 16 vCPUs (Intel Xeon).", "r²SCAN+U single point with Berry-phase polarisation, 19 runs (36 atoms, 4×4×4 k-mesh, spin-polarised): 29 s to 2.0 min each on 16 vCPUs (Intel Xeon), summing to 26 min.", "HSE06 single point (36 atoms, 16 k-points, spin-polarised): 70 s on 16 vCPUs (Intel Xeon).", "HSE06 DFPT permittivity and Born charges with their ground state (36 atoms, 16 k-points, further k-points of its own for the field's response, spin-polarised): 9.8 min on 32 vCPUs (Intel Xeon).", "PBEsol+U single point (36 atoms, 3×3×3 k-mesh, spin-polarised): 28 s on 4 vCPUs (Intel Xeon).", "PBEsol+U single point (36 atoms, 98 k-points, spin-polarised): 26 s on 16 vCPUs (Intel Xeon).", "PBEsol+U relaxation (36 atoms, 3×3×3 k-mesh, spin-polarised, 6 steps): 14 s on 16 vCPUs (Intel Xeon).", "PBEsol+U single point with band energies, 3 runs (36 atoms, 98 k-points, spin-polarised): from 24 s (bands at 15 k-points) to 48 s (bands at 44 k-points) on 16 vCPUs (Intel Xeon), summing to 1.9 min.", "PBEsol+U DFPT Γ-point phonons, permittivity and Born charges with their ground state (36 atoms, 50 k-points, further k-points of its own for the field's response, spin-polarised): 7.5 min on 16 vCPUs (Intel Xeon).", "Together these used 22 vCPU-hours."]}}